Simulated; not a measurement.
{"formula": "SrAu2ZnSi", "space_group": "I-4m2", "property": "optical response and colour of a metal", "method": {"name": "r²SCAN", "program": "dft", "known_error": "In our tests on 21 metals, its reflectance near 633 nm missed the measured one by 4 percentage points in the median, but by 19 to 28 in copper, TiN and AuAl₂, and in an earlier test by 38 in VN."}, "notes": ["The spectrum is that of independent particles, without local fields or spin–orbit coupling. The free electrons' damping isn't calculated, but taken as 0.1 eV. The transitions between bands are smeared by 0.1 eV, and their lifetimes, which would smooth peaks and dips, are left out.", "A reflectance is a flat surface's at normal incidence, and the colour is that of its mirror reflection in daylight. They and ε are means over polarisations. The film is free-standing and has that mean ε, and the sunlight is AM1.5G. The sphere is far smaller than the wavelength, and a value for a range is a mean over photon energy. The dip is the lowest clear local minimum from 390 to 750 nm, and its place is only rough.", "r²SCAN puts the filled d bands of Au too high, so any transitions from them begin too low, in a true metal by some tenths of an eV.", "The lowest plasmon is taken as the first energy at which ε₁ rises through zero with an ε₂ under 2, or under 5 if that zero is sharp. The strongest peak of energy loss can lie far higher. Over 8 eV ε₁ often grazes zero, so the plasmon can be many eV wide, and another zero could have counted. Its energy hasn't been tested against measurement."], "structure": {"cell": {"a": 4.459, "c": 10.491}, "sites": [["Sr", "2a", 0, 0, 0], ["Au", "4e", 0, 0, 0.3651], ["Zn", "2c", 0, 0.5, 0.25], ["Si", "2d", 0, 0.5, 0.75]], "relaxed_in": "r²SCAN", "starting_structure": "a calculated one from the Open Quantum Materials Database"}, "values": {"unscreened_plasma_energy_of_free_electrons_eV": 4.86, "least_unscreened_plasma_energy_over_polarisations_eV": 3.84, "polarisation_of_plasmon_and_onset": "across c", "lowest_plasmon_eV": 12.24, "interband_onset_eV": null, "reflectance_percent": {"450 nm": 70, "550 nm": 62, "633 nm": 57, "650 nm": 57}, "permittivity_at_633_nm": {"ε1": -2.8, "ε2": 23}, "dip_in_reflectance": {"wavelength_nm": 650, "reflectance_percent": 57}, "interband_ε2": {"0.5 eV": 16, "0.75 eV": 35, "1 eV": 28, "1.25 eV": 25, "1.5 eV": 27, "2 eV": 22, "3 eV": 7.5, "5 eV": 4.6}, "plasmonic_quality_−ε1/ε2_at_633_nm": 0.12, "colour_CIELAB": {"L*": 83, "a*": -2, "b*": -6, "C*": 6}, "sunlight_absorbed_by_an_opaque_piece_percent": 38, "daylight_through_a_10_nm_film_percent": 18, "width_of_hyperbolic_range_eV": 0.0, "absorption_of_a_small_sphere_in_water_um2_per_um3": {"400 to 700 nm": 15, "700 to 1350 nm": 5.1}, "mean_interband_ε2_from_800_to_2500_nm": 27}, "ground_state": {"method": "r²SCAN", "program": "dft", "energy_above_hull_meV_per_atom": 41, "magnetic_order": "none"}, "notes_on_the_results": {"notes": ["The free electrons' plasma energy is 4.86 eV (5.3 across c and 3.8 along c). The plasmon is given for light polarised across c, where the crystal conducts best. That polarisation's ε₁ first rises through zero at 1.48 eV, but with an ε₂ of 28 that is too damped to count as a plasmon. The lowest zero that is sharp, or has little loss, is the plasmon at 12.24 eV. By axis, the lowest plasmons are: none under 8 eV (a zero at 1.48 eV is too damped) across c and 3.72 eV (a zero at 0.62 eV is too damped) along c.", "Up to 8 eV, the mean ε₂ of the transitions between bands has local peaks of 42 at 0.8 eV and 6.5 at 4.2 eV. For light polarised across c, the ε₂ of the transitions between bands is already over 1 at 0.3 eV, the lowest energy that is looked at, so no onset is given. A clear window, in which it stays under 1 just above the plasmon, is looked for only where the plasmon lies under 5 eV.", "At 633 nm, by axis, ε is −7.2 + 26i across c and 5.9 + 16i along c. Depending on the polarisation, it reflects 63% across c and 45% along c, a contrast of 18 points.", "Between 0.5 and 5 eV, a small sphere of it in water absorbs with its most prominent peak at 3.53 eV, where its cross-section for each volume is 81 μm² per μm³ and ε is −3.8 + 4.6i for the polarisation that absorbs most. The sphere's plasmon needs ε₁ near −3.5 and a small ε₂.", "From 3.72 eV to 4.20 eV, ε₁ is negative for one polarisation and positive for another, and that is the widest of several such stretches. But to count as hyperbolic it has to be larger in size than ε₂ in both, and no such range is 0.05 eV wide. Within that stretch it comes nearest at 3.96 eV, where ε is −2.3 + 4.5i across c and 2.7 + 6.1i along c."]}, "run_times": {"this_property": ["r²SCAN single point with independent-particle optics (5 atoms, 600 k-points, 70 bands, k·p interpolation between the k-points): 48 s on 4 vCPUs (AMD EPYC)."]}}